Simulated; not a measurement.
{"formula": "BaTa2O6", "space_group": "P-31m", "property": "point defect", "of": {"defect": "Ti on Ta's site"}, "method": {"name": "HSE06 supercell at one k-point, with the atoms held where r²SCAN left them after a search in PBEsol, and corrected for its size", "program": "VASP 6.6.1, with our DFT code for the band gap and the permittivities, and pydefect 0.10.1 for the correction"}, "notes": ["Charges from +1 to −2 were calculated, in a supercell of 72 atoms whose images lie 10.7 Å apart. There, at one mean-value k-point, away from Γ, VASP relaxed 13 defect structures with PBEsol, and then, with r²SCAN, the best at each charge that the defect held. A relaxation stops, often at its first step in the second functional, once it is predicted to gain under 4 meV more in the first or 8 meV in the second, and that gain is counted. One that runs out of steps may have up to 50 meV left. The size correction (after Kumagai and Oba) uses a static permittivity of 9.5 to 18.3 by axis.", "Where Ti has a partly filled d or f shell, its levels are less sure, since its structures and spins come from semilocal functionals, and a hybrid too can misplace such a shell.", "This Ti has no valence electron left to give once the defect's charge is −1, so at +1 the further holes are on the host's atoms. Only the nearest neighbours are listed, so longer bonds may be left out.", "The remaining notes are on the crystal's structure and ground state.", "In a wide-gap oxide of Ti, V, Nb, Ta, Mo or W, the gap in r²SCAN is typically 0 to 15% below the measured edge of absorption, by our tests."], "caution": "Some of these results are doubtful; see the notes after them.", "structure": {"cell": {"a": 5.351, "c": 5.679}, "sites": [["Ba", "1a", 0, 0, 0], ["Ta", "2d", "1/3", "2/3", 0.5], ["O", "6k", 0.3953, 0, 0.303]], "relaxed_in": "r²SCAN", "starting_structure": "a calculated one from the Alexandria database"}, "values": {"host_band_gap_eV": 5.93, "stable_charges": [1, -1, -2], "transition_levels": [{"charges": "+1/-1", "above_valence_band_eV": 1.14, "below_conduction_band_eV": 4.8}, {"charges": "-1/-2", "above_valence_band_eV": 5.1, "below_conduction_band_eV": 0.83}]}, "ground_state": {"method": "r²SCAN", "program": "our DFT code", "energy_above_hull_meV_per_atom": 17, "magnetic_order": "none"}, "notes_on_the_results": {"notes": ["VASP then ran HSE06 on four of the defect's structures and on the perfect cell, with the atoms held. Those are the states that were stable in r²SCAN or might become so, with any other spin that lay lowest in PBEsol but that neither of the two could hold, and the hybrid hasn't tested any other charge. The valence-band top is the perfect cell's highest level, moved by r²SCAN's step from its k-point to the true top, and the gap of 5.9 eV is HSE06's by our DFT code. These values leave out spin–orbit coupling, which narrows the ground state's gap by 0.05 eV.", "As the Fermi level rises through the gap, the defect's charge goes from +1 to −1, then −2. (+1/−1) lies 1.14 eV above the valence-band top and 4.80 eV below the conduction-band bottom. It takes more than one electron at once (negative U), and there the charge 0 lies 0.13 eV higher. (−1/−2) lies 5.10 eV above the valence-band top and 0.83 eV below the conduction-band bottom.", "Counting from the valence-band top, the study from r²SCAN's energies, in the same gap, has (+1/0) at 0.92 eV; (0/−1) at 1.03 eV; (−1/−2) at 5.39 eV.", "At a charge of −1, it has 6 O at 1.97 Å, where Ta had 6 O at 1.99 Å. At a charge of −2, with one unpaired electron and 92% of the atoms' spin on one Ti, it has 6 O at 2.02 to 2.08 Å, where Ta had 6 O at 1.99 Å. At a charge of +1, it has 6 O at 1.83 to 2.06 Å, where Ta had 6 O at 1.99 Å, and lies 0.4 Å off the site, and two O have formed a bond of 1.54 Å.", "In the study in r²SCAN, the last electron at a charge of −2 is bound hardly more deeply, if at all, than one that traps itself in the perfect crystal, which gains 0.99 eV with its self-interaction avoided. So it may belong or pass to the host, and that charge may not be stable. In such a compound of Ta, HSE06's gap may be too wide as well as too narrow, and the levels' depths err with it.", "The remaining notes are on the crystal's structure and ground state.", "The crystal lies 17 meV per atom above another structure of this formula, one built by analogy with a form of BaNb₂O₆, in space group Pbam."], "on_the_method": {"known_error": "Only two deep acceptors' levels were checked, which were 0.06 and 0.13 eV deeper than measured."}}, "run_times": {"this_property": ["Our DFT code, r²SCAN single point (9 atoms, 81 k-points): 4 s on 4 vCPUs (AMD EPYC 9R45).", "Our DFT code, HSE06 single point with band energies (9 atoms, 4×4×4 k-mesh, bands at 5 k-points): 67 s on 16 vCPUs (Intel Xeon).", "Our DFT code, r²SCAN single point with band energies (9 atoms, 180 k-points, bands at 4 k-points): 8 s on 4 vCPUs (Intel Xeon 6975P-C).", "Our DFT code, r²SCAN DFPT Γ-point phonons, permittivity and Born charges with their ground state (9 atoms, 81 k-points, further k-points of its own for the field's response): 13 s on 16 vCPUs (AMD EPYC).", "pydefect, finite-size charge corrections, 16 runs: 2 to 5 s each on 4 vCPUs, summing to 46 s.", "Its runs, timed or not, include those on the perfect crystal, and the semilocal search for the defect's structures."]}}